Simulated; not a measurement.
{"formula": "Fe2Ni3Pd2", "space_group": "C2/m", "property": "magnetocrystalline anisotropy and orbital moments", "method": {"name": "r²SCAN with spin–orbit coupling, in the projected form, by second variation, summed by tetrahedra", "program": "dft", "known_error": "On 20 ferromagnetic metals in our tests, given their measured structures and orders, it had the measured easy direction for 16 and the anisotropy constant within a factor of two for 10, but another order can reverse its sign. r²SCAN has no unique form for spins that can tilt. On 60 random magnets with small cells, in the DFT code but with smearing, older PAW data and coarser k-meshes, the spin–orbit part in its multicollinear form, which we trust less, differed from the projected form's by a median of 21%, and had the other sign for 6. In the projected form, second variation came within 10% of self-consistent runs for 56 of the 58 of those that had both."}, "notes": ["The anisotropy is for 0 K, and includes the dipolar energy. We haven't tested the orbital moments against measurements.", "An element's sites are numbered as they come in the structure.", "The remaining notes are on the crystal's structure and ground state.", "r²SCAN puts the magnetic metals Cr, Fe and Co too low in energy beside many of their compounds, so one that has been made can seem unstable, most of all where that element is among its competing phases.", "r²SCAN can give a metal moments that are too large, or that the real one lacks, and can choose the wrong order."], "caution": "Some of these results are doubtful; see the notes after them.", "structure": {"cell": {"a": 8.358, "b": 3.642, "c": 5.742, "beta": 97.62}, "sites": [["Fe", "4i", 0.1426, 0, 0.4143], ["Ni", "2a", 0, 0, 0], ["Ni", "4i", 0.2894, 0, 0.8506], ["Pd", "4i", 0.4246, 0, 0.2783]], "relaxed_in": "r²SCAN", "starting_structure": "a calculated one from the Alexandria database"}, "values": {"anisotropy_constant_MJ_per_m3": 0.046, "anisotropy_energy_meV_per_magnetic_atom": 0.005, "easy_axis": "b", "hard_axis": "[−0.29 0 1]", "direction_is_clear_of_the_k_point_error": false, "spin_magnetisation_T": 1.22, "orbital_moments_μB": {"spins along b": {"Fe": 0.055, "Ni1": 0.057, "Ni2": 0.062, "Pd": 0.029}, "spins along [403]": {"Fe": 0.055, "Ni1": 0.055, "Ni2": 0.058, "Pd": 0.03}}}, "ground_state": {"method": "r²SCAN", "program": "dft", "energy_above_hull_meV_per_atom": 108, "magnetic_order": "ferromagnetic"}, "notes_on_the_results": {"notes": ["Spin–orbit coupling is added to the collinear state by second variation. In r²SCAN the spin moments within atomic spheres are Fe 3.22, Ni1 0.82, Ni2 0.86, Pd 0.31 μB. The magnetic atoms are taken to be those of Fe, Ni1 and Ni2.", "The easiest direction comes out as b. Spins along [403] cost 0.0050 meV per magnetic atom more, and along [−0.29 0 1], the hardest, 0.0938. The barrier between the first two is K = 0.046 MJ/m³, to within about 0.038 from the k-points and how they are summed. K is too near its error, so which direction is easier isn't settled.", "In meV per magnetic atom, the energy along [403] less that along b is made of +0.0118 from spin–orbit coupling in second variation with smearing, −0.0060 from removing the smearing and −0.0008 from the dipolar fields between the atoms (without a sample's shape). Half the change in each element's spin–orbit energy is Fe +0.0148, Ni +0.0404, Pd −0.0429. That splits what two elements cause together equally between them, and would add up to the first part if second order were exact. The shares leave out what removing the smearing adds, so they are at best a rough guide to which element causes the anisotropy.", "Orbital moments are means over a site's atoms, projected on orthogonalised (Löwdin) atomic orbitals, in second variation, and positive where parallel to the atom's spin.", "The anisotropy field 2|K|/M would be 0.095 T and the hardness 0.20, but no field, magnetic hardness or energy product is given as a value, since K's sign isn't settled.", "The elements' parts nearly cancel, so second variation may be far off a self-consistent result.", "The dipolar part is summed over the spin density of the run without spin–orbit coupling. It leaves out each atom's field on itself, taking an atom to be all the points that lie nearest to it. With touching spheres as the atoms, it would be −0.0006 meV per magnetic atom, in place of −0.0008.", "In its projected form, r²SCAN sees the spin density only along the direction that is being tested, so a tilt of the spins away from that direction has no exchange field.", "The finest k-mesh has 3,840 points. The directions' energies are summed on it by tetrahedra, which have no smearing but converge more slowly with the k-mesh. The density, the spin and orbital moments and the elements' shares have a Gaussian smearing of 0.1 eV. The PAW data and the cutoff, of 561 eV, are the defaults of the DFT code."]}, "run_times": {"this_property": ["r²SCAN single point (7 atoms, 480 k-points, spin-polarised): 54 s on 4 vCPUs (Intel Xeon).", "NumPy and SciPy, dipolar sum over the spin density: 5 s on 4 vCPUs (Intel Xeon).", "r²SCAN single point with force-theorem magnetic anisotropy, continued from the converged state (7 atoms, 480 k-points, 3,840-point k-mesh for the non-self-consistent bands, spin-polarised): 11 min on 4 vCPUs (Intel Xeon).", "Together these used 49 vCPU-minutes."]}}